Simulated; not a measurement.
{"formula": "HfSnSe4", "space_group": "P2/m", "property": "band gap", "method": {"name": "HSE06, without phonons or spin–orbit coupling, but for the values that name the coupling", "program": "dft"}, "notes": ["The change that spin–orbit coupling makes to the gap is from HSE06 made self-consistent with it.", "In our tests on 16 gaps under 4 eV, HSE06 with the coupling was 0.2 eV narrower than measured on average, and it can be 1 eV narrower in an ionic crystal.", "Coordinates of k are in the reciprocal axes of the conventional cell."], "caution": "Some of these results are doubtful; see the notes after them.", "values": {"band_gap_eV": 0.08, "gap_type": "indirect", "valence_top_at": "Γ", "conduction_bottom_at": "zone-boundary point k = (0.5, 0.5, 0)", "least_direct_gap_eV": 0.92, "least_direct_gap_at": "Γ", "band_gap_with_spin_orbit_eV": 0.0}, "structure": {"cell": {"a": 6.652, "b": 3.78, "c": 6.201, "beta": 91.49}, "sites": [["Hf", "1a", 0, 0, 0], ["Sn", "1e", 0.5, 0.5, 0], ["Se", "2m", 0.3273, 0, 0.7484], ["Se", "2n", 0.1634, 0.5, 0.2532]], "relaxed_in": "r²SCAN+rVV10", "starting_structure": "a calculated one from the Alexandria database"}, "ground_state": {"method": "r²SCAN+rVV10", "program": "dft", "energy_above_hull_meV_per_atom": 56, "band_gap_eV": 0.0, "band_gap_with_spin_orbit_eV": 0.0, "magnetic_order": "none"}, "notes_on_the_results": {"notes": ["With the coupling, any gap is under 0.05 eV."], "on_the_method": {"known_error": "In our tests on 27 semiconductors to which it gave under 1 eV, HSE06 missed the measured gap by 0.2 eV on average."}}, "run_times": {"this_property": ["HSE06 single point with band energies, 2 runs (6 atoms, 96 k-points): 90 s (bands at 3 k-points) and 1.7 min (bands at 5 k-points) on 16 vCPUs (AMD EPYC).", "HSE06 single point with band energies, 2 runs (6 atoms, 72 k-points): 22 s (bands at 5 k-points) and 29 s (bands at 4 k-points) on 16 vCPUs (AMD EPYC).", "HSE06+SOC single point with band energies (6 atoms, 72 k-points, bands at 1 k-point): 3.4 min on 16 vCPUs (AMD EPYC).", "Together these used 2.0 vCPU-hours."]}}